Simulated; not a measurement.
{"formula": "PtRhS4", "space_group": "C2/m", "property": "Bader charges", "method": {"name": "r²SCAN+rVV10, with Bader's analysis of the density", "program": "our DFT code", "known_error": "In our tests on over 100 crystals, our DFT code's and VASP's mean charges of an element differed by 0.01 e in the median, and by about 0.3 e at most, in perchlorates, where our DFT code's match a calculation with all the electrons."}, "notes": ["A Bader charge is not an oxidation state: in a salt it's usually smaller, and in an alloy it also counts how the atoms share the space.", "Our own script averages the atoms' charges, and gives any maximum of the density on a bond between two like atoms of a non-metal or metalloid to those atoms.", "Electrons between the atoms, as in an electride, count as an atom's unless the density has a maximum there.", "The values leave out spin–orbit coupling."], "values": {"mean_charges_e": {"Pt": 0.51, "Rh": 0.6, "S": -0.28}, "mean_basin_volumes_Å3": {"Pt": 15.8, "Rh": 13.9, "S": 18.4}}, "structure": {"cell": {"a": 11.336, "b": 3.529, "c": 6.136, "beta": 122.66}, "sites": [["Pt", "2a", 0, 0, 0], ["Rh", "2d", 0, 0.5, 0.5], ["S", "4i", 0.1267, 0, 0.4617], ["S", "4i", 0.3734, 0, 0.0436]], "relaxed_in": "r²SCAN+rVV10", "starting_structure": "a calculated one from the Alexandria database"}, "ground_state": {"method": "r²SCAN+rVV10", "program": "our DFT code", "energy_above_hull_meV_per_atom": 59, "magnetic_order": "none"}, "run_times": {"this_property": ["Our DFT code, r²SCAN+rVV10 single point with Bader charges (6 atoms, 864 k-points): 8 s on 16 vCPUs (AMD EPYC)."]}}